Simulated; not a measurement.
{"material": "amorphous SiO₂/largely crystalline HfO₂ with an oxide layer of 75% Ac and 25% Pm", "family": "dipole layers between amorphous silica and largely crystalline hafnia", "design": {"dopant": "Ac", "codopant": "Pm", "share": 25}, "added_cations_1e14_per_cm2": {"Ac": 5.44, "Pm": 1.81}, "method": "Learned potentials made this structure. NEP89 quenched the two films, and PET-MAD relaxed them, and then, with every mass set to 25 u, melted the middle of the stack at 5000 K, held it at 3200 K for 4.5 ps, cooled it to 1400 K in 9 ps and then to 100 K, and relaxed it. r²SCAN in our DFT code at 500 eV (PAW, Γ point, dipole correction) then relaxed it for up to 12 steps, towards 0.12 eV/Å. Atoms tagged 0 stayed where the potentials put them, and those tagged 2 moved as one body. The undoped stacks' and crystalline oxides' values were calculated beforehand in our DFT code, with the same PAW files. A threshold shift is the vacuum step of a blank, which is the same stack with a layer of HfO₂, less this stack's. The learned potential is poor for open 4f shells, so it melted La in place of Pm, and only the DFT relaxation tells the two apart. There Pm is trivalent, with its 4f electrons held in the core, so their levels are left out of the gap.", "check_against_measurements": "This method missed its check: for six elements, differences between mean shifts were 0.32 V off, where 0.25 was allowed and predicting no change gives 0.44. That supports a large change's direction, and not its size. The other quantities are unchecked. No measured shift was compared for Ac. No measured shift was compared for Pm.", "limits": "There is no silicon channel, gate metal or fixed charge, and the layer was put at the interface by hand. The potentials have no explicit long-range electrostatics. PET-MAD's energies favour large dipoles more than r²SCAN's do, so it probably exaggerates differences between layers. The slab's free faces can set its gap. The melt's height is fixed by an assumed volume for each oxide, which the added thickness mostly repeats.", "note": "This is one small glass. Its step scatters from glass to glass by 0.6 to 1.2 V, depending on the layer, so only the mean of many is a prediction. A state's shares are as our DFT code divides it among the atoms, and another division would give other shares.", "caution": "Some of these results are doubtful; see the notes after them.", "zero_of_the_shifts": "The blank only adds HfO₂ to HfO₂, which should shift nothing, yet its vacuum step lies 0.26 ± 0.05 V from that of the stack with no layer, for an unknown cause. So the zero of these shifts is unsure by about that much, and those from the blank were mostly more negative than the measured ones.", "threshold_shift_of_all_cells_V": {"mean": -0.536, "standard_error": 0.059, "cells": 127, "mean_from_the_stack_with_no_layer": -0.267}, "r2SCAN": {"vacuum_step_hafnia_less_silica_eV": -0.249, "slab_gap_eV": 3.663, "highest_filled_state_shares": {"O": 0.88, "Si": 0.0, "Hf": 0.03, "Ac": 0.08, "Pm": 0.01}, "lowest_empty_state_shares": {"O": 0.71, "Si": 0.19, "Hf": 0.02, "Ac": 0.06, "Pm": 0.02}, "threshold_shift_V": -0.767, "largest_force_left_eV_per_angstrom": 0.207, "dopants": {"Ac": {"effective_coordination_number": 5.72, "oxygen_bond_angstrom": 2.553, "share_of_its_oxygens_on_Si": 0.33, "share_of_its_oxygens_on_Hf": 0.56}, "Pm": {"effective_coordination_number": 5.58, "oxygen_bond_angstrom": 2.356, "share_of_its_oxygens_on_Si": 0.27, "share_of_its_oxygens_on_Hf": 0.55}}, "Si_O_Si_bridges": 45, "oxygens_on_one_Si": 6, "O_O_bonds": 0}, "structure_from_the_learned_potentials": {"cell_angstrom": [10.5, 10.5, 30.0], "elements": "O Si O O O Si Si Si Si O O Si O O O O Si O O O O O O Si O Si O O O O O Si O O O O Si O O Si O O Si O Si Si O O O Si Si Si Si O Si Si O Si O O O Si Si O O O O O O O O O O Hf O O O Hf Hf Hf O O O Hf O O O O Hf Hf Hf Hf O Hf Hf O O O O O Hf Hf O O O Hf Hf Hf O O O O O O O Hf O O O O O O O Hf O O Hf Hf Hf O O Hf O O O O Hf O O O O O O Hf Ac O O O O O Ac O O Ac Ac Ac O O O Pm Pm Ac O O", "tags": "10011101111111000001100011010111011110101011100001010001110100000111000122221112212121111111212211222121222122221112111221121212211122112211221211111111111111111111", "positions_angstrom": [[4.788, 9.998, 12.606], [4.524, 10.298, 5.945], [1.972, 4.996, 6.491], [3.253, 0.162, 9.859], [3.55, 3.861, 13.865], [3.824, 3.676, 12.31], [3.104, 3.962, 7.061], [0.031, 5.631, 11.392], [5.868, 9.588, 11.42], [0.959, 8.524, 10.286], [9.242, 1.217, 12.148], [0.165, 0.524, 12.701], [2.176, 2.598, 9.819], [5.434, 3.75, 12.123], [4.598, 0.019, 7.583], [3.506, 0.895, 5.282], [0.924, 6.164, 6.956], [7.426, 4.479, 6.338], [9.435, 8.549, 8.655], [2.716, 8.589, 12.272], [6.549, 8.238, 11.967], [1.912, 10.171, 6.887], [0.801, 6.593, 8.525], [9.848, 1.529, 6.289], [3.116, 9.74, 14.67], [6.284, 7.519, 13.433], [3.828, 8.836, 5.721], [7.498, 3.404, 13.346], [4.62, 3.964, 6.394], [0.157, 9.341, 12.702], [0.961, 4.807, 10.332], [10.425, 7.582, 9.438], [3.237, 8.404, 8.239], [6.782, 0.455, 11.575], [7.235, 8.193, 14.514], [0.844, 6.816, 12.287], [2.595, 1.348, 10.749], [7.57, 10.186, 7.538], [6.611, 5.938, 13.227], [2.565, 8.672, 6.765], [7.652, 2.503, 10.184], [9.697, 3.078, 6.696], [6.834, 4.549, 12.413], [4.674, 7.662, 13.801], [3.749, 8.989, 13.45], [2.15, 1.126, 6.165], [9.974, 0.565, 7.602], [9.91, 5.659, 6.572], [6.497, 2.114, 6.925], [2.404, 4.207, 9.88], [7.138, 0.727, 6.355], [8.138, 1.167, 10.946], [8.919, 4.444, 7.044], [8.658, 4.427, 8.662], [4.135, 9.626, 8.868], [7.383, 4.022, 9.57], [5.346, 9.273, 9.914], [1.193, 8.353, 11.867], [6.092, 4.233, 8.54], [1.315, 0.814, 11.579], [2.488, 2.455, 7.061], [8.942, 10.105, 8.42], [6.124, 3.7, 6.997], [1.508, 7.546, 6.282], [8.492, 1.073, 5.51], [7.3, 4.929, 10.901], [8.747, 0.121, 9.914], [9.609, 6.639, 10.473], [3.309, 4.565, 8.526], [6.03, 0.002, 5.409], [0.724, 1.404, 5.432], [3.262, 4.659, 11.183], [3.713, 2.665, 22.9], [5.463, 3.782, 23.182], [0.217, 5.192, 22.7], [5.457, 5.153, 24.65], [1.981, 4.356, 21.009], [7.255, 0.064, 20.438], [7.208, 5.05, 20.587], [7.216, 1.199, 24.291], [7.214, 10.442, 22.709], [2.124, 1.32, 20.321], [1.962, 10.402, 24.663], [7.023, 5.394, 17.117], [7.211, 7.916, 22.892], [3.539, 9.375, 19.033], [1.89, 9.247, 21.033], [9.009, 9.274, 21.082], [1.974, 8.05, 19.182], [3.745, 0.079, 20.642], [0.061, 5.072, 20.676], [1.966, 2.73, 18.579], [3.702, 5.193, 22.7], [9.033, 2.53, 18.781], [8.967, 3.78, 23.184], [8.96, 5.155, 24.651], [9.014, 1.227, 20.558], [5.537, 3.985, 21.112], [8.969, 10.403, 24.661], [5.464, 10.403, 24.664], [5.461, 9.033, 23.191], [3.894, 5.019, 20.487], [3.71, 10.441, 22.708], [8.824, 6.369, 20.844], [0.216, 2.666, 22.902], [3.707, 6.444, 24.285], [1.964, 3.783, 23.188], [0.281, 0.216, 20.445], [0.215, 10.443, 22.703], [0.21, 7.917, 22.895], [5.467, 2.346, 24.711], [1.956, 7.596, 24.715], [8.951, 3.842, 21.009], [9.926, 8.827, 15.74], [5.888, 6.354, 19.968], [3.715, 1.196, 24.291], [9.271, 3.07, 16.859], [7.35, 8.889, 19.183], [8.465, 6.721, 18.034], [1.966, 2.345, 24.718], [5.462, 7.593, 24.713], [8.363, 5.518, 15.645], [0.248, 1.348, 18.567], [7.209, 6.446, 24.28], [3.772, 3.599, 19.104], [7.206, 5.192, 22.696], [5.299, 8.143, 18.899], [8.962, 9.034, 23.188], [0.216, 1.194, 24.291], [7.385, 4.07, 18.723], [1.902, 7.771, 17.218], [9.105, 7.86, 19.589], [7.218, 2.667, 22.897], [8.957, 7.596, 24.712], [5.422, 1.108, 20.16], [7.589, 1.054, 18.515], [1.96, 9.034, 23.188], [3.709, 7.916, 22.901], [5.534, 9.56, 17.501], [0.155, 3.925, 19.026], [1.96, 5.154, 24.662], [8.965, 2.346, 24.718], [5.417, 9.184, 20.964], [0.21, 6.448, 24.285], [3.591, 5.418, 15.909], [2.039, 4.242, 17.138], [5.581, 4.104, 16.334], [0.47, 6.665, 19.5], [3.429, 6.732, 19.524], [0.369, 1.12, 14.161], [9.676, 3.43, 14.551], [2.9, 1.49, 17.36], [3.574, 2.072, 11.885], [1.39, 10.097, 16.371], [7.638, 9.67, 16.627], [5.361, 1.979, 17.839], [0.137, 9.23, 18.987], [0.545, 5.564, 15.029], [9.746, 4.808, 12.476], [0.072, 5.607, 17.21], [9.546, 7.178, 14.272], [5.617, 1.8, 13.911], [6.634, 1.109, 15.69], [5.541, 6.753, 17.262]]}, "structure_after_r2SCAN": {"cell_angstrom": [10.5, 10.5, 30.0], "elements": "O Si O O O Si Si Si Si O O Si O O O O Si O O O O O O Si O Si O O O O O Si O O O O Si O O Si O O Si O Si Si O O O Si Si Si Si O Si Si O Si O O O Si Si O O O O O O O O O O Hf O O O Hf Hf Hf O O O Hf O O O O Hf Hf Hf Hf O Hf Hf O O O O O Hf Hf O O O Hf Hf Hf O O O O O O O Hf O O O O O O O Hf O O Hf Hf Hf O O Hf O O O O Hf O O O O O O Hf Ac O O O O O Ac O O Ac Ac Ac O O O Pm Pm Ac O O", "tags": "10011101111111000001100011010111011110101011100001010001110100000111000122221112212121111111212211222121222122221112111221121212211122112211221211111111111111111111", "positions_angstrom": [[4.776, 9.936, 12.419], [4.524, 10.298, 5.945], [1.972, 4.996, 6.491], [3.25, 0.126, 9.835], [3.721, 3.78, 13.818], [3.847, 3.541, 12.256], [3.104, 3.962, 7.061], [0.004, 5.549, 11.332], [5.916, 9.51, 11.34], [1.032, 8.419, 10.304], [9.253, 1.157, 12.16], [0.155, 0.34, 12.631], [2.173, 2.54, 9.775], [5.422, 3.497, 11.884], [4.598, 0.019, 7.583], [3.506, 0.895, 5.282], [0.924, 6.164, 6.956], [7.426, 4.479, 6.338], [9.435, 8.549, 8.655], [2.662, 8.482, 12.471], [6.593, 8.149, 11.872], [1.912, 10.171, 6.887], [0.801, 6.593, 8.525], [9.848, 1.529, 6.289], [3.437, 9.884, 14.65], [6.378, 7.342, 13.302], [3.828, 8.836, 5.721], [7.439, 3.249, 13.239], [4.62, 3.964, 6.394], [0.064, 9.184, 12.61], [0.933, 4.74, 10.258], [10.428, 7.576, 9.45], [3.237, 8.404, 8.239], [6.821, 0.366, 11.477], [7.558, 7.747, 14.285], [0.85, 6.676, 12.269], [2.538, 1.277, 10.726], [7.57, 10.186, 7.538], [6.339, 5.729, 13.104], [2.565, 8.672, 6.765], [7.692, 2.461, 10.134], [9.697, 3.078, 6.696], [6.74, 4.368, 12.326], [4.846, 7.713, 13.803], [3.879, 8.991, 13.431], [2.15, 1.126, 6.165], [9.974, 0.565, 7.602], [9.91, 5.659, 6.572], [6.497, 2.114, 6.925], [2.398, 4.148, 9.875], [7.138, 0.727, 6.355], [8.152, 1.134, 10.943], [8.919, 4.444, 7.044], [8.658, 4.427, 8.662], [4.135, 9.626, 8.868], [7.388, 3.983, 9.562], [5.381, 9.219, 9.826], [1.195, 8.232, 11.899], [6.092, 4.233, 8.54], [1.231, 0.668, 11.448], [2.488, 2.455, 7.061], [8.942, 10.105, 8.42], [6.124, 3.7, 6.997], [1.508, 7.546, 6.282], [8.492, 1.073, 5.51], [7.297, 4.878, 10.882], [8.83, 0.133, 9.904], [9.605, 6.606, 10.445], [3.309, 4.565, 8.526], [6.03, 0.002, 5.409], [0.724, 1.404, 5.432], [3.219, 4.576, 11.2], [4.141, 1.951, 22.695], [5.891, 3.068, 22.976], [0.645, 4.478, 22.494], [5.885, 4.439, 24.445], [2.394, 3.693, 20.775], [7.655, -0.633, 20.236], [7.621, 4.443, 20.37], [7.644, 0.485, 24.086], [7.642, 9.728, 22.504], [2.5, 0.644, 20.194], [2.39, 9.689, 24.458], [7.293, 4.675, 16.954], [7.639, 7.202, 22.687], [3.922, 8.729, 18.859], [2.304, 8.541, 20.843], [9.439, 8.576, 20.877], [2.378, 7.388, 18.921], [4.125, -0.592, 20.458], [0.474, 4.456, 20.482], [2.365, 2.216, 18.522], [4.13, 4.479, 22.494], [9.366, 1.923, 18.725], [9.395, 3.067, 22.979], [9.388, 4.442, 24.446], [9.412, 0.551, 20.424], [5.983, 3.337, 20.936], [9.397, 9.689, 24.456], [5.892, 9.69, 24.459], [5.889, 8.32, 22.986], [4.366, 4.415, 20.309], [4.138, 9.727, 22.502], [9.274, 5.754, 20.742], [0.644, 1.952, 22.697], [4.135, 5.73, 24.08], [2.392, 3.069, 22.983], [0.674, -0.462, 20.26], [0.643, 9.729, 22.498], [0.638, 7.203, 22.69], [5.895, 1.632, 24.506], [2.384, 6.882, 24.509], [9.343, 3.186, 20.782], [10.211, 8.28, 15.712], [6.198, 5.697, 19.877], [4.143, 0.482, 24.086], [9.519, 2.762, 16.806], [7.774, 8.198, 18.969], [8.75, 5.763, 18.101], [2.394, 1.632, 24.513], [5.89, 6.879, 24.508], [8.512, 5.072, 15.462], [0.595, 0.74, 18.392], [7.637, 5.732, 24.075], [4.215, 3.002, 18.95], [7.634, 4.478, 22.49], [5.688, 7.521, 18.726], [9.39, 8.32, 22.982], [0.644, 0.481, 24.086], [7.593, 3.302, 18.611], [2.415, 7.219, 16.961], [9.513, 7.178, 19.379], [7.646, 1.953, 22.692], [9.385, 6.882, 24.507], [5.829, 0.413, 20.058], [7.994, 0.403, 18.374], [2.388, 8.32, 22.983], [4.137, 7.203, 22.696], [5.907, 8.938, 17.372], [0.507, 3.243, 18.92], [2.388, 4.44, 24.456], [9.393, 1.632, 24.513], [5.83, 8.483, 20.764], [0.638, 5.734, 24.08], [3.756, 5.172, 15.978], [2.326, 3.736, 17.136], [5.839, 3.455, 16.113], [0.856, 5.987, 19.211], [3.804, 6.046, 19.232], [0.456, 0.846, 14.101], [9.673, 3.05, 14.338], [3.245, 0.963, 17.306], [3.431, 1.971, 11.911], [1.648, 9.699, 16.358], [7.949, 9.216, 16.358], [5.743, 1.375, 17.752], [0.56, 8.576, 18.789], [0.702, 5.014, 14.958], [9.709, 4.728, 12.408], [0.244, 4.772, 17.107], [9.762, 6.652, 14.294], [5.537, 1.747, 14.11], [6.914, 0.689, 15.489], [5.911, 6.1, 17.153]]}, "notes_on_the_results": {"known_limit": "Where our DFT code holds a lanthanide's 4f shell in the core, it uses pslibrary's PAW files with an added f projector. That projector was set by agreement with VASP, so a repeat in VASP isn't wholly independent. "}, "run_times": ["melt and quench of 2 cells with the learned potential PET-MAD, 64 runs (164 atoms): 2,032 to 6,404 s each on 4 vCPUs (AMD EPYC, Intel Xeon).", "r²SCAN relaxation in our DFT code, 127 runs (164 atoms): 385 to 2,608 s each on 16 vCPUs (AMD EPYC, Intel Xeon).", "HSE06 single point in our DFT code, 4 runs (164 atoms): 927 to 1,540 s each on 16 vCPUs (AMD EPYC)."]}